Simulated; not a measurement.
{"formula": "Ag2PdF6", "space_group": "P4_2/mnm", "property": "effective masses", "method": {"name": "r²SCAN without spin–orbit coupling or phonons, as the bare bands' conductivity masses, averaged over each edge's carriers at 300 K", "program": "Our DFT code and BoltzTraP2 26.3.1"}, "notes": ["A carrier's mass is the harmonic mean over directions.", "The distance to the next band is the least at one k-point, among the states within 0.1 eV of the edge.", "Values are capped at 50 mₑ. A heavier mass is only rough, and the interpolation's noise can make it far too light.", "Coordinates of k are in the reciprocal axes of the conventional cell.", "The remaining notes are on the crystal's structure and ground state.", "r²SCAN puts Cu's and Ag's filled d levels too high, so such a compound's gap is typically 1 to 2 eV too narrow, and can close."], "caution": "Some of these results are doubtful; see the notes after them.", "values": {"electron_mass_mₑ": 1.4, "electron_masses_by_direction_mₑ": {"in the ab plane": 0.93, "along c": "over 50"}, "electron_density_of_states_mass_mₑ": 4.3, "effective_density_of_conduction_states_at_300_K_per_cm3": 2.2e+20, "conduction_bottom_at": "A", "distance_to_the_next_conduction_band_eV": 0.0, "hole_mass_mₑ": 4.8, "hole_masses_by_direction_mₑ": {"in the ab plane": 3.9, "along c": 9.3}, "hole_density_of_states_mass_mₑ": 11, "effective_density_of_valence_states_at_300_K_per_cm3": 9.2e+20, "valence_top_at": "near k = (0.37, 0, 0.05)", "distance_to_the_next_valence_band_eV": 0.0}, "structure": {"cell": {"a": 5.101, "c": 10.359}, "sites": [["Ag", "4e", 0, 0, 0.3374], ["Pd", "2a", 0, 0, 0], ["F", "4f", 0.2701, 0.2701, 0], ["F", "8j", 0.3173, 0.3173, 0.3606]], "relaxed_in": "r²SCAN", "starting_structure": "a calculated one from the Open Quantum Materials Database"}, "ground_state": {"method": "r²SCAN", "program": "our DFT code", "energy_above_hull_meV_per_atom": 0, "magnetic_order": "none"}, "notes_on_the_results": {"notes": ["Electrons, whose edge lies at A: 0.93 mₑ in the ab plane and 300 along c, with a harmonic mean of 1.39. Their density-of-states mass, with all bands and valleys, is 4.32 mₑ. Two bands meet at the edge.", "The gap of these bands, 1.01 eV, is well under HSE06's with spin–orbit coupling, 1.93, so their edges may be other states than the real ones, or have other shapes.", "The remaining notes are on the crystal's structure and ground state.", "An estimate puts this formula's other structure higher. It rests on a stored DFT result in ABINIT's r²SCAN, shifted by a fit to the scale of our DFT code's r²SCAN. Only the shift depends on a structure that a learned potential relaxed."], "on_the_method": {"known_error": "We have no test on bands as narrow as its holes', whose masses depend strongly on the functional, and whose real carriers often hop as small polarons."}}, "run_times": {"this_property": ["Our DFT code, r²SCAN single point with band energies, 2 runs (18 atoms, 75 k-points): 11 s (bands at 2 k-points) and 18 s (bands at 30 k-points) on 4 vCPUs (AMD EPYC).", "Our DFT code, r²SCAN single point with band energies, 5 runs (18 atoms, 75 k-points): from 12 s (bands at 170 k-points) to 28 s (bands at 250 k-points) on 16 vCPUs, summing to 98 s.", "BoltzTraP2, band interpolation and Boltzmann transport (18 atoms, 12 bands, 660 irreducible k-points): 16 s on 4 vCPUs (Intel Xeon).", "Together these used 29 vCPU-minutes."]}}